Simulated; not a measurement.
{"step": "H2* → 2 H*", "covered_by": "O*, 10 in the cell, or 9.1 a nm²", "face": "Ir(211)", "about": "Part of a network of reactions for the thermal atomic layer deposition of Ir on itself. The slab was cut from the crystal at rev-vdW-DF2's lattice (a = 3.859 Å), and is 8.5 Å thick, with its lowest 50% of atoms held. It has (111) terraces three atoms wide, between (100) steps. In rev-vdW-DF2's tests of this slab with Cl, CO and an adatom, a finer k-mesh than the energies' moved an energy of adsorption by up to 0.008 eV (0.4%), a wider cell (where the site was the same) by 0.009 eV (0.5%), and more held layers by 0.02 eV (1.2%), where the percentages are of those energies' mean size.", "method": "Plane-wave PAW DFT in our DFT code. rev-vdW-DF2 made the structures and vibrations, from starts that learned potentials proposed, and r²SCAN+rVV10, optB88-vdW and RPBE are single points on those structures. optB88-vdW is close kin to rev-vdW-DF2, so their agreement shows little. RPBE has no dispersion, so it binds large fragments too weakly, to the slab and to each other. A star marks what is adsorbed. Energies are electronic, with no zero-point energy unless they say so. PET-MAD ran with D3 dispersion. The slab is Ir72, with its lowest 36 atoms held, in a cell of 1.09 nm² by 22.5 Å, with a dipole correction. Its k-mesh is 2×2 shifted for structures and 3×3 shifted for energies, which are extrapolated from a Gaussian smearing of 0.2 eV. Each energy had a search for lower electronic states. rev-vdW-DF2's also tested for a magnet, and the other methods have spin only where it found one. In a bond or a structure the slab's atoms are marked (s) and the layer's (l), and z is from the slab's highest atom under the layer alone. Atoms count as bonded within 1.22 times the sum of their covalent radii plus 0.1 Å, and hollows of different stacking aren't told apart. Wavenumbers are with the slab held still, so by the reduced mass the stretch of a bond to one of its atoms is too low, by up to about half where that atom is much the lighter. The layer is held still too, so the stretch of a heavy atom's bond to one of its light atoms can be several times too low. The layer's copies are spectators, and whatever the equation names is added to them. Every structure has that same count, which stay whole on the slab but are arranged anew, and its energy is taken against the layer alone, as its own search arranged it, which needn't be the lowest way. What is added can squeeze the spectators into the rest of a small cell, which can cost more than on a wide face at this coverage. Only a metal atom that is added, bare or in a complex, may bond to spectators, and not if one of its ligands is their like. Any other bond to one counts as another species, and so as another step. Whether such a layer would form, or last at a process's temperature, isn't tested here. Each reactant and product is at its lowest found, in a cell of its own with the whole layer. But H2* was sought by landing the free molecule, so a lower form may lie behind a barrier. A path may pass through such a form, and the values still count from the given one.", "the_layer_alone_in_rev-vdW-DF2": {"copies_by_their_bonds": {"O to 2 Ir": 6, "O to 3 Ir": 4}}, "search": "The learned potential PET-MAD began 18 scans and 40 guesses with the bonds half made, tried tops in 80 further arrangements of the spectators, and refined the lowest. DFT tried 3 of its lowest paths, and a lower one may exist. Moves between sites, of the spectators too, are taken to be faster than the step.", "known_errors": ["Against 15 barriers of small molecules on Ru, Rh, Ir and NiAl, derived from measurements (three are those of functionals that match molecular beams, one of them RPBE), the mean absolute error was 0.41 eV (46% of the mean size) in rev-vdW-DF2, 0.50 (55%) in r²SCAN+rVV10, 0.35 (39%) in optB88-vdW and 0.16 (18%) in RPBE. On average rev-vdW-DF2 put the 7 from the gas 0.56 eV (77%) too low, the 5 splittings on the surface 0.29 eV (31%) too low and the 3 recombinations 0.28 eV (22%) too high. In rev-vdW-DF2, 29 differences between them of over 0.2 eV (0.87 on average) were 58% off, and 86% had the right sign. So rev-vdW-DF2 missed our pass mark (0.2 eV and 25%, with differences under 50% off and 85% right in sign). RPBE met it. Trends between faces are barely tested. No measured case had a halogen, a precursor or a large ligand, or was on Mo or a silicide.", "That check is of clean faces. Among spectators only two values were checked, water's binding among O on Ru and CO's barrier to burning among O on Rh (with 0.44 of a layer, against the measured 0.5), and the mean absolute error was 0.18 eV (20% of the mean size) in rev-vdW-DF2, 0.33 (37%) in r²SCAN+rVV10, 0.18 (21%) in optB88-vdW and 0.27 (30%) in RPBE. These are too few for a pass.", "A lower arrangement may exist. A fragment that is no step's reactant has seldom had such a start.", "Of 161 random states and tops on covered faces, a search twice as long from another seed found one lower by over 0.1 eV for 29 (18%), by 1.12 eV at most, and only a higher one for 25. It found one for 1 of the 2 that had none.", "In 14 random cases with no spin in the narrower cells, VASP's r²SCAN+rVV10 gave the saddles' heights over their two ends within 0.008 eV of this program's on average (1.0% of their mean size), and 0.04 eV at worst."], "outcome": "The top is a saddle that was converged on DFT's forces, with a negative curvature along its mode. DFT relaxations from its two sides gave the structures before and after it. Those could stop at 0.05 eV/Å, so either may be a shelf and no true minimum. The saddle's mode hardly changes the reacting H–H distance, so it's mainly another motion, such as a turn, a slide or an approach to the slab.", "top_above_the_reactants_eV": {"covered": {"rev-vdW-DF2": 0.12, "r²SCAN+rVV10": -0.06, "optB88-vdW": 0.16, "RPBE": 0.37, "range": "0.43 eV, 242% of their mean size (0.22 eV without RPBE)"}}, "top_above_the_free_molecule_eV": {"covered": {"rev-vdW-DF2": 0.03, "r²SCAN+rVV10": -0.16, "optB88-vdW": 0.05, "RPBE": 0.39, "range": "0.55 eV, 349% of their mean size (0.21 eV without RPBE)", "signs": "differ"}, "clean": {"rev-vdW-DF2": 0.04, "r²SCAN+rVV10": -0.03, "optB88-vdW": 0.04, "RPBE": 0.24}}, "top_above_the_products_eV": {"covered": {"rev-vdW-DF2": 0.85, "r²SCAN+rVV10": 1.08, "optB88-vdW": 0.74, "RPBE": 0.85, "range": "0.34 eV, 39% of their mean size (0.34 eV without RPBE)"}, "clean": {"rev-vdW-DF2": 1.58, "r²SCAN+rVV10": 1.8, "optB88-vdW": 1.47, "RPBE": 1.54}}, "reaction_energy_eV": {"covered": {"rev-vdW-DF2": -0.73, "r²SCAN+rVV10": -1.14, "optB88-vdW": -0.58, "RPBE": -0.49, "range": "0.65 eV, 88% of their mean size (0.56 eV without RPBE)", "signs": "agree"}}, "rise_of_the_top_from_the_clean_face_eV": {"rev-vdW-DF2": 0.0, "r²SCAN+rVV10": -0.13, "optB88-vdW": 0.0, "RPBE": 0.15, "range": "0.28 eV, of values near zero (0.13 eV without RPBE)", "signs": "differ, but only by RPBE's"}, "rates": {"about": "By transition-state theory, at kT/h over the highest in free energy of the top and the two sides, with no tunnelling, diffusion or count of equivalent paths. Where two fragments meet, a constant is per site, and is to be multiplied by both coverages. The adsorbate's atoms vibrate harmonically on a rigid slab, with imaginary modes and those under 50 cm⁻¹ raised to that, which understates the entropy of what is loosely bound. They leave out the layer's own vibrations and the entropy of its arrangements.", "°C": [200, 300, 400], "forward": {"rev-vdW-DF2_zero_point_change_to_the_top_eV": 0.0, "rev-vdW-DF2_prefactor_over_the_top_at_300_°C_per_s": "5.1e+11", "log10_rate_constant_per_s": {"rev-vdW-DF2": [10.4, 10.6, 10.8], "r²SCAN+rVV10": [12.4, 12.3, 12.2], "optB88-vdW": [10.0, 10.3, 10.5], "RPBE": [7.8, 8.5, 8.9], "range": [4.6, 3.8, 3.3], "range_without_RPBE": [2.4, 2.0, 1.7]}}, "backward": {"rev-vdW-DF2_zero_point_change_to_the_top_eV": -0.11, "rev-vdW-DF2_prefactor_over_the_top_at_300_°C_per_s": "2.3e+14", "log10_rate_constant_per_s": {"rev-vdW-DF2": [6.2, 7.8, 9.0], "r²SCAN+rVV10": [3.8, 5.8, 7.3], "optB88-vdW": [7.4, 8.8, 9.8], "RPBE": [6.2, 7.8, 9.0], "range": [3.6, 3.0, 2.5], "range_without_RPBE": [3.6, 3.0, 2.5]}}, "from_the_gas": {"about": "Of an ideal gas that is trapped at every collision, and then either leaves or takes this step, on 15 sites a nm². It assumes a free way to where the path begins, which may be a ready hole in the layer, so the real chance may be orders of magnitude lower.", "collisions_per_site_and_s_at_10_Pa": [57000.0, 52000.0, 48000.0], "log10_chance_per_collision_if_the_way_in_is_free": {"rev-vdW-DF2": [-1.3, -1.1, -0.9], "r²SCAN+rVV10": [-0.1, -0.1, -0.1], "optB88-vdW": [-1.4, -1.2, -1.0], "RPBE": [-5.0, -4.1, -3.5], "range": [4.9, 4.0, 3.4], "range_without_RPBE": [1.3, 1.1, 0.9]}}}, "in_rev-vdW-DF2": {"apart": {"H2*": "it lies clear of the slab", "H*": "H to 2 Ir"}, "along_the_path": {"before": {"eV_against_the_top_on_the_structures_mesh": -0.02, "parting_H1–H2_Å": 0.76, "bonded": "it lies clear of the slab"}, "top": {"eV_against_the_top_on_the_structures_mesh": 0.0, "parting_H1–H2_Å": 0.77, "bonded": "no bond to the slab"}, "after": {"eV_against_the_top_on_the_structures_mesh": -0.39, "parting_H1–H2_Å": 1.7, "bonded": "H to 1 Ir (×2)"}}, "at_the_top": {"bonds_to_the_slab_Å": "none, and the nearest contact is 2.51 Å", "own_bonds_Å": {"H1–H2": 0.77}, "bader_charge_e": 0.04, "bader_charges_e": {"H1": 0.02, "H2": 0.02}, "work_function_eV": {"the_layer_alone": 6.91, "with_it": 6.75}, "wavenumbers_cm-1": "187i 141 225 234 273 4066", "to_the_nearest_spectators_Å": ["H1–O(l) 2.80", "H2–O(l) 2.85", "H1–O(l) 3.80"], "structure_Å": "H1 0.00 0.00 1.36; H2 0.47 0.54 1.62; O(l) -1.71 -2.22 1.32; O(l) 2.26 2.74 1.37; O(l) -3.77 -0.46 1.16"}}, "notes": ["On the clean face, the saddle's mode hardly changes the reacting H–H distance, so it's mainly another motion, such as a turn, a slide or an approach to the slab.", "Where a top lies below the reactants or the products, the barrier is only the rise to the higher of those."], "doubts": ["Some of these results are doubtful; see the notes after them."], "notes_on_the_results": {"doubts": ["H2* has a pose 0.26 eV lower in rev-vdW-DF2 that counts as broken, though its H–H distance is only 1.02 Å, so its energy depends on where a bond is taken to end.", "In rev-vdW-DF2 3 of 6 starts of H2* didn't stay as they were. The lowest of those became 2 H*, 0.32 eV below the given state, which may be short-lived."]}, "run_times": ["a search for a fragment's layers with the learned potential PET-MAD (94 atoms): 4,144 s on 16 vCPUs (AMD EPYC).", "anneals by molecular dynamics, and relaxations with a learned potential, and not DFT (82 atoms): 104 s on one shared H100.", "relaxations with a learned potential, and not DFT (82 atoms): 1 s on one shared H100.", "rev-vdW-DF2 relaxation of a slab in our DFT code, 5 runs (82 atoms): 72 to 199 s each on 16 vCPUs (AMD EPYC, Intel Xeon).", "rev-vdW-DF2 single point on a slab in our DFT code, with a search for lower electronic states, 4 runs (82 to 84 atoms): 42 to 895 s each on 16 vCPUs (AMD EPYC, Intel Xeon).", "a search for a fragment's poses with the learned potential PET-MAD (74 atoms): 238 s on 16 vCPUs (Intel Xeon).", "a search for a step's saddles with the learned potential PET-MAD, 2 runs (74 to 84 atoms): 801 to 2,955 s each on 16 vCPUs (AMD EPYC, Intel Xeon).", "a search for a fragment's poses among spectators with the learned potential PET-MAD (84 atoms): 460 s on 16 vCPUs (AMD EPYC).", "rev-vdW-DF2 search for a saddle and its ends in our DFT code, with the learned potential PET-MAD choosing the steps (84 atoms): 1,532 s on 16 vCPUs (AMD EPYC).", "r²SCAN+rVV10 single point on a slab in our DFT code, with a search for lower electronic states, 2 runs (82 to 84 atoms): 172 to 332 s each on 16 vCPUs (AMD EPYC, Intel Xeon).", "optB88-vdW single point on a slab in our DFT code, with a search for lower electronic states, 2 runs (82 to 84 atoms): 74 to 88 s each on 16 vCPUs (AMD EPYC, Intel Xeon).", "RPBE single point on a slab in our DFT code, with a search for lower electronic states, 2 runs (82 to 84 atoms): 50 to 57 s each on 16 vCPUs (AMD EPYC).", "rev-vdW-DF2 force constants of an adsorbate by finite differences in our DFT code (84 atoms): 554 s on 16 vCPUs (Intel Xeon)."]}